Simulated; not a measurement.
{"formula": "La8Co3Rh", "space_group": "Cm", "property": "orbital make-up of the electronic states", "method": {"name": "r²SCAN, with Löwdin's projections of the states", "program": "our DFT code", "known_error": "In our tests on 61 crystals, our DFT code and VASP agreed within 0.05 eV on a centre and 1 point on a share nine times in ten, but another choice of orbitals often changes a share by 10 to 60% of itself, and typically moves a centre by 0.1 eV, or by 0.3 for an early metal's d and 0.7 for a metal's p."}, "notes": ["Our DFT code projects the states on free atoms' orbitals, made orthogonal by Löwdin's method, and our own script averages over energy, so counts and shares are approximate.", "A shell's centre is the mean energy of the middle 80% of its filled states, over all its element's atoms, and its marks are the means around their 10% and 90% points. Its count includes its share of the bonds, so a formally empty shell has one too.", "Energies are from the Fermi level, and states are counted down to −12 eV, or −17 for La 5d. A shell may have gaps between its marks, so its centre is a mean and needn't be a level. Weight in a distant band can pull a mark far out, and the centre too.", "Densities of states are of both spins, and are converged to about 5%, except beside narrow peaks and in dips. Those at the Fermi level are averaged over about 0.1 eV, so beside a steep edge they take in its tail.", "The rest of the states lies in shells that aren't named, such as most elements' outer s, or in no orbital, as between the atoms. Most metals' empty p shells aren't projected on, so their neighbours' counts and shares take in part of that weight.", "The d shell of La is wide enough to take in part of the neighbours' states, so its weight in the filled states and at the Fermi level can be too high.", "The f shell of La is empty in the free atom, so its count is mixed in from other states, and its weight in the filled states and at the Fermi level depends much on the projection.", "The remaining notes are on the crystal's structure and ground state.", "r²SCAN puts the magnetic metals Cr, Fe and Co too low in energy beside many of their compounds, so one that has been made can seem unstable, most of all where that element is among its competing phases."], "values": {"filled_shells": {"La 5d": {"electrons_per_atom": 2.2, "centre_eV": -1.68, "lower_mark_eV": -3.1, "upper_mark_eV": -0.3}, "La 4f": {"electrons_per_atom": 0.2, "centre_eV": -1.64, "lower_mark_eV": -2.7, "upper_mark_eV": -0.3}, "Co 3d": {"electrons_per_atom": 7.9, "centre_eV": -1.96, "lower_mark_eV": -2.5, "upper_mark_eV": -1.4}, "Rh 4d": {"electrons_per_atom": 8.3, "centre_eV": -3.05, "lower_mark_eV": -3.4, "upper_mark_eV": -2.2}}, "states_at_the_fermi_level_per_eV_per_atom": 0.73, "mean_states_per_eV_per_atom_in_ranges_from_the_fermi_level": {"−1.5 to 0 eV": 0.8, "−0.3 to 0 eV": 0.84, "0 to 0.3 eV": 0.86, "0 to 1.5 eV": 1.42}, "shares_at_the_fermi_level_percent": {"La 5d": 67, "Co 3d": 8, "La 4f": 7, "Rh 4d": 1, "the rest": 18}, "states_at_the_fermi_level_per_eV_per_atom_of_its_element": {"La 5d": 0.73, "La 4f": 0.072, "Co 3d": 0.22, "Rh 4d": 0.1}}, "structure": {"cell": {"a": 16.814, "b": 5.578, "c": 8.95, "beta": 108.33}, "sites": [["La", "2a", 0, 0, 0], ["La", "2a", 0.1002, 0, 0.6716], ["La", "2a", 0.2053, 0, 0.3613], ["La", "2a", 0.3071, 0, 1.0083], ["La", "2a", 0.4313, 0, 0.6889], ["La", "2a", 0.54, 0, 0.3174], ["La", "2a", 0.7751, 0, 0.706], ["La", "2a", 0.8847, 0, 0.3476], ["Co", "2a", 0.0554, 0, 0.3193], ["Co", "2a", 0.261, 0, 0.7193], ["Co", "2a", 0.9511, 0, 0.7181], ["Rh", "2a", 0.3665, 0, 0.3272]], "relaxed_in": "r²SCAN", "starting_structure": "a calculated one from the Alexandria database"}, "ground_state": {"method": "r²SCAN", "program": "our DFT code", "energy_above_hull_meV_per_atom": 143, "magnetic_order": "none"}, "notes_on_the_results": {"notes": ["Within 1.5 eV of the Fermi level the density of states, per eV and atom and averaged over about 0.1 eV, is highest (1.93) at +1.10 eV. Within 1.5 eV of the Fermi level it is lowest (0.65) at −0.65 eV."]}, "run_times": {"this_property": ["Our DFT code, r²SCAN single point with density of states (12 atoms, 245 k-points, 1,352-point k-mesh for the density of states): 14 min on 16 vCPUs (Intel Xeon)."]}}